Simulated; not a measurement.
{"formula": "SrMnIrP2", "space_group": "I-4m2", "property": "Bader charges", "method": {"name": "r²SCAN, with Bader's analysis of the density", "program": "our DFT code", "known_error": "In our tests on over 100 crystals, our DFT code's and VASP's mean charges of an element differed by 0.01 e in the median, and by about 0.3 e at most, in perchlorates, where our DFT code's match a calculation with all the electrons."}, "notes": ["A Bader charge is not an oxidation state: in a salt it's usually smaller, and in an alloy it also counts how the atoms share the space.", "Our own script averages the atoms' charges, and gives any maximum of the density on a bond between two like atoms of a non-metal or metalloid to those atoms.", "Electrons between the atoms, as in an electride, count as an atom's unless the density has a maximum there.", "The values leave out spin–orbit coupling.", "The remaining notes are on the crystal's structure and ground state.", "r²SCAN can give a metal moments that are too large, or that the real one lacks, and can choose the wrong order."], "structure": {"cell": {"a": 3.953, "c": 11.882}, "sites": [["Sr", "2a", 0, 0, 0], ["Mn", "2c", 0, 0.5, 0.25], ["Ir", "2d", 0, 0.5, 0.75], ["P", "4e", 0, 0, 0.3571]], "relaxed_in": "r²SCAN", "starting_structure": "a calculated one from the Alexandria database"}, "values": {"mean_charges_e": {"Sr": 1.45, "Mn": 0.8, "Ir": -0.64, "P": -0.8}, "mean_basin_volumes_Å3": {"Sr": 18.6, "Mn": 11.1, "Ir": 20.7, "P": 21.2}}, "ground_state": {"method": "r²SCAN", "program": "our DFT code", "energy_above_hull_meV_per_atom": 98, "magnetic_order": "antiferromagnetic"}, "run_times": {"this_property": ["Our DFT code, r²SCAN single point with Bader charges (10 atoms, 504 k-points, spin-polarised): 55 s on 16 vCPUs (AMD EPYC)."]}}